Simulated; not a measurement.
{"series": "Capture at the levels of v_Ga–H_i in crystalline InGaZnO₄, with Ga and Zn ordered in rows", "what_changes": "the charge", "about": "These values are gathered from the members' own records, and the series may have further members that aren't given here. A pair of members is compared in the methods that have both. The methods disagree on it if two put it in opposite orders, each by more than any stated margin, and it's otherwise too close to tell if one is within that margin. Signs are counted likewise. A percentage is null where the mean size is within the margin. Agreement between methods doesn't show that they're right.", "quantities": [{"quantity": "the level above the valence band, in eV", "methods_and_checks": ["DFT, in supercells of 120 to 224 sites, with the screened hybrid HSE06, r²SCAN with 1/ε∞ of exact exchange (DD-r²SCAN), the middle-range hybrid HISS and plain r²SCAN. Each has its own band edges and its own curves, along the line between the two charges' minima. A small v is a vacancy. HSE06's levels passed their lab check, missing 55 measured ones, mostly in Si, Ge and GaN, by 0.13 eV on average (10% of the gap), while HISS's and r²SCAN's failed it. HSE06's differences within a host missed by 0.14 eV, nearly their own mean size, its only three in oxides were about 0.4 eV too shallow, and no gate oxide or silicon nitride was checked."], "members": [{"member": "(+1/0)", "note": "0 is never the stable charge. Its own record has further notes.", "HSE06": 1.43, "HISS": 1.95, "r²SCAN": 0.48}, {"member": "(-1/-2)", "note": "-1 is never the stable charge. Its own record has further notes.", "HSE06": 1.29, "DD-r²SCAN": 1.92, "HISS": 1.81, "r²SCAN": 0.71}]}, {"quantity": "the mean of the two charges' relaxation energies, in eV", "methods_and_checks": ["DFT, in supercells of 120 to 224 sites, with the screened hybrid HSE06, r²SCAN with 1/ε∞ of exact exchange (DD-r²SCAN), the middle-range hybrid HISS and plain r²SCAN. Each has its own band edges and its own curves, along the line between the two charges' minima. A small v is a vacancy. These missed their lab check: 20 in HSE06, mostly in GaN, were too large by 0.17 eV on average (53% of their mean), as an offset and not a factor, though changes within a host were good to 28%."], "members": [{"member": "(+1/0)", "note": "0 is never the stable charge. Its own record has further notes. r²SCAN's rests on an extended curve.", "HSE06": 1.37, "DD-r²SCAN": 1.49, "HISS": 1.61, "r²SCAN": 0.93}, {"member": "(-1/-2)", "note": "-1 is never the stable charge. Its own record has further notes.", "HSE06": 0.95, "DD-r²SCAN": 1.18, "HISS": 1.29, "r²SCAN": 0.44}], "agreement": {"margin": 0.03, "all methods": {"on_each_member's_sign": {"disagree": 0}, "on_each_pair's_order": {"disagree": 0}}, "DD-r²SCAN against HSE06": {"on_each_member's_sign": {"disagree": 0}, "on_each_pair's_order": {"disagree": 0}, "mean_difference": 0.175, "mean_absolute_difference_as_percent_of_the_mean_size": 15.1, "mean_absolute_difference_in_changes_between_members_as_percent_of_their_mean_size": 26.2}, "HISS against HSE06": {"on_each_member's_sign": {"disagree": 0}, "on_each_pair's_order": {"disagree": 0}, "mean_difference": 0.29, "mean_absolute_difference_as_percent_of_the_mean_size": 25.0, "mean_absolute_difference_in_changes_between_members_as_percent_of_their_mean_size": 23.8}, "r²SCAN against HSE06": {"on_each_member's_sign": {"disagree": 0}, "on_each_pair's_order": {"disagree": 0}, "mean_difference": -0.475, "mean_absolute_difference_as_percent_of_the_mean_size": 40.9, "mean_absolute_difference_in_changes_between_members_as_percent_of_their_mean_size": 16.7}}}, {"quantity": "the classical barrier to capturing an electron, in eV, where the level is in the gap and the curves give one under 2.5", "methods_and_checks": ["DFT, in supercells of 120 to 224 sites, with the screened hybrid HSE06, r²SCAN with 1/ε∞ of exact exchange (DD-r²SCAN), the middle-range hybrid HISS and plain r²SCAN. Each has its own band edges and its own curves, along the line between the two charges' minima. A small v is a vacancy. These missed their lab check: half of 16 in HSE06 were 0.12 to 2.3 eV where the measured activation energy is under 0.09, so a high one doesn't show that the real capture is slow."], "members": [{"member": "(+1/0)", "note": "0 is never the stable charge. Its own record has further notes. r²SCAN's rests on an extended curve.", "HSE06": 0.0, "DD-r²SCAN": 0.04, "HISS": 0.03, "r²SCAN": 0.0}, {"member": "(-1/-2)", "note": "-1 is never the stable charge. Its own record has further notes.", "HSE06": 0.06}]}, {"quantity": "the classical barrier to capturing a hole, in eV, where the level is in the gap and the curves give one under 2.5", "methods_and_checks": ["DFT, in supercells of 120 to 224 sites, with the screened hybrid HSE06, r²SCAN with 1/ε∞ of exact exchange (DD-r²SCAN), the middle-range hybrid HISS and plain r²SCAN. Each has its own band edges and its own curves, along the line between the two charges' minima. A small v is a vacancy. These missed their lab check: half of 16 in HSE06 were 0.12 to 2.3 eV where the measured activation energy is under 0.09, so a high one doesn't show that the real capture is slow."], "members": [{"member": "(+1/0)", "note": "0 is never the stable charge. Its own record has further notes. HSE06's, HISS's and r²SCAN's rest on an extended curve.", "HSE06": 0.0, "HISS": 0.04, "r²SCAN": 0.02}, {"member": "(-1/-2)", "note": "-1 is never the stable charge. Its own record has further notes. HSE06's, HISS's and r²SCAN's rest on an extended curve.", "HSE06": 0.09, "r²SCAN": 0.05}]}]}